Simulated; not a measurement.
{"formula": "Bi2Ti4O11", "space_group": "C2/c", "property": "surface energy and band edges", "of": {"face": "(1 1 -1)", "termination": "Bi, with 2 O at 0.42 Å beneath it as cut"}, "method": {"name": "r²SCAN on a slab", "program": "dft"}, "notes": ["The slab is bare and stoichiometric. A learned potential (PET-OMat) chose its cut and starting positions, from which r²SCAN relaxed it.", "The values leave out spin–orbit coupling."], "caution": "Some of these results are doubtful; see the notes after them.", "structure": {"cell": {"a": 14.673, "b": 3.805, "c": 15, "beta": 93.01}, "sites": [["Bi", "8f", 0.1788, 0.1717, 0.3197], ["Ti", "8f", 0.0522, 0.2508, 0.6403], ["Ti", "8f", 0.1464, 0.26, 0.0171], ["O", "4e", 0, 0.7718, 0.25], ["O", "8f", 0.054, 0.2496, 0.9254], ["O", "8f", 0.0786, 0.2519, 0.1285], ["O", "8f", 0.1376, 0.2469, 0.5345], ["O", "8f", 0.1839, 0.259, 0.7228], ["O", "8f", 0.2308, 0.2335, 0.9171]], "relaxed_in": "r²SCAN", "starting_structure": "a measured one from the Crystallography Open Database", "slab": {"atoms": 102, "thickness_A": 10.8, "surface_cell": {"a": 7.58, "b": 15.48, "gamma": 96.4}}}, "values": {"surface_energy_J_per_m2": null, "ionisation_energy_eV": null, "electron_affinity_eV": null}, "ground_state": {"method": "r²SCAN", "program": "dft", "energy_above_hull_meV_per_atom": 0, "magnetic_order": "none"}, "notes_on_the_results": {"notes": ["More than 3.5 Å below the face, neighbouring atoms move 0.5 Å against each other as the slab relaxes, so it may no longer be a piece of this crystal. So its figures are unreliable, and none is given as a value.", "The cut breaks 6.9 Ti–O (1.90 to 1.96 Å) and 5.1 Bi–O (2.19 to 2.61 Å) bonds per nm², besides 3.4 Bi–O (2.78 to 2.96 Å) contacts, for the two new faces together.", "The remaining notes are on the crystal's structure and ground state.", "Without spin–orbit coupling, a wide gap in r²SCAN of an oxide of Bi is typically within about 10% of the measured edge of absorption."], "on_the_method": {"known_error": "None applies, since it gives no value."}}, "run_times": {"this_property": ["The learned potential PET-OMat, first guess at the structure, which DFT may not use (34 atoms): 8 s on 4 vCPUs (Intel Xeon).", "The learned potential PET-OMat, screening and relaxations of candidate slabs, 4 runs: from 2.5 min (at most 128 atoms, 1 face) to 6.7 min (at most 128 atoms, 12 faces) on 16 vCPUs, summing to 16 min.", "r²SCAN relaxation in a fixed cell, 5 runs (cell with vacuum): from 58 s (102 atoms, 5 k-points, 8 steps) to 1.7 min (102 atoms, 10 k-points, 7 steps) on 16 vCPUs, summing to 6.7 min.", "r²SCAN single point, 10 runs: from 14 s (34 atoms, 42 k-points) to 62 s (102 atoms, 12 k-points, cell with vacuum) on 16 vCPUs (AMD EPYC), summing to 5.2 min.", "r²SCAN single point with band energies, 2 runs (102 atoms, 12 k-points, bands at 26 k-points, cell with vacuum): 1.9 to 2.1 min each on 16 vCPUs (AMD EPYC).", "r²SCAN single point with band energies, 2 runs (34 atoms, bands at 1 k-point): 16 s (20 k-points) and 18 s (24 k-points) on 4 vCPUs (AMD EPYC).", "HSE06 single point with band energies (34 atoms, 24 k-points, bands at 3 k-points): 62 s on 16 vCPUs (AMD EPYC).", "HSE06 single point, 2 runs (68 atoms, 4 k-points, cell with vacuum): 64 to 84 min each on 16 vCPUs (AMD EPYC).", "Together these used 48 vCPU-hours.", "These runs were for 3 cuts of its faces together."]}}